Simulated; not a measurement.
{"formula": "Ta3SiN4", "space_group": "Pm-3m", "property": "phonon-limited electrical resistivity", "method": {"name": "An attempt at harmonic phonons and their coupling to the electrons by linear response in PBEsol, with spin–orbit coupling", "program": "dft", "known_error": "In our tests on 16 heavy metals it gave 0.6 to 1.3 times the measured resistivities, and typically 0.85 times."}, "notes": ["The second relaxation has no spin–orbit coupling.", "It's in PBEsol since the DFT code's linear response in r²SCAN doesn't take spin–orbit coupling."], "values": {"resistivity_300K_microohm_cm": null}, "structure": {"cell": {"a": 4.391}, "sites": [["Ta", "3c", 0, 0.5, 0.5], ["Si", "1a", 0, 0, 0], ["N", "1b", 0.5, 0.5, 0.5], ["N", "3d", 0.5, 0, 0]], "relaxed_in": "r²SCAN", "starting_structure": "an ordered model of a disordered alloy, made by putting other elements into a structure from the Materials Project or the Crystallography Open Database and relaxing it with the learned potential PET-OMat"}, "ground_state": {"method": "r²SCAN", "program": "dft", "energy_above_hull_meV_per_atom": 782, "magnetic_order": "none"}, "notes_on_the_results": {"notes": ["No value is given. In PBEsol it has an imaginary harmonic phonon, of 46.8i meV at Γ. The crystal may distort, or be held by its atoms' own motion, or the functional may be wrong. Over the three modes of that frequency, N has 92% of the atoms' mean square displacement. Of the mean square motion between N and its nearest neighbours (Ta and Si), 45% is along the bonds and the rest across them. The run stops at the first phonon past about 2.5i meV, so any that it hadn't reached may be more strongly imaginary. For the linear response, the crystal was first relaxed again in PBEsol, where its volume is 1.5% smaller."]}, "run_times": {"this_property": ["PBEsol single point, 2 runs (8 atoms): 4 s (108 k-points) and 6 s (11×11×11 k-mesh) on 4 vCPUs (AMD EPYC).", "PBEsol relaxation (8 atoms, 500 k-points, 5 steps): 6 s on 4 vCPUs (AMD EPYC).", "PBEsol+SOC DFPT electron–phonon coupling with its ground state, Boltzmann resistivity and Eliashberg equations, stopped early after an imaginary phonon (8 atoms, 9×9×9 k-mesh, 3×3×3 q-mesh): 70 s on 60 vCPUs (Intel Xeon).", "Together these used 71 vCPU-minutes."]}}